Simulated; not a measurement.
{"step": "MoO2(acac)2* → MoO2(acac)* + acac*", "covered_by": "Si*, 9 in the cell, or 5.4 a nm²", "abbreviations": {"acac": "acetylacetonate, C5H7O2"}, "face": "Mo(321)", "about": "Part of a network of reactions for the thermal atomic layer deposition of Mo on itself. The slab was cut from the crystal at rev-vdW-DF2's lattice (a = 3.149 Å), and is 8.2 Å thick, with its lowest 45% of atoms held. It has narrow (110) terraces, between close-packed steps. In rev-vdW-DF2's tests of this slab with Cl, CO and an adatom, a finer k-mesh than the energies' moved an energy of adsorption by up to 0.02 eV (0.9%), a wider cell (where the site was the same) by 0.010 eV (0.5%), and more held layers by 0.007 eV (0.4%), where the percentages are of those energies' mean size.", "method": "Plane-wave PAW DFT in our DFT code. rev-vdW-DF2 made the structures and vibrations, from starts that learned potentials proposed, and r²SCAN+rVV10, optB88-vdW and RPBE are single points on those structures. optB88-vdW is close kin to rev-vdW-DF2, so their agreement shows little. RPBE has no dispersion, so it binds large fragments too weakly, to the slab and to each other. A star marks what is adsorbed. Energies are electronic, with no zero-point energy unless they say so. PET-MAD ran with D3 dispersion. The slab is Mo99, with its lowest 45 atoms held, in a cell of 1.67 nm² by 27.5 Å, with a dipole correction. Its k-mesh is 2×2 shifted for structures and 2×2 shifted for energies, which are extrapolated from a Gaussian smearing of 0.2 eV. Each energy had a search for lower electronic states. rev-vdW-DF2's also tested for a magnet, and the other methods have spin only where it found one. In a bond or a structure the slab's atoms are marked (s) and the layer's (l), and z is from the slab's highest atom under the layer alone. Atoms count as bonded within 1.22 times the sum of their covalent radii plus 0.1 Å, and hollows of different stacking aren't told apart. Wavenumbers are with the slab held still, so by the reduced mass the stretch of a bond to one of its atoms is too low, by up to about half where that atom is much the lighter. The layer is held still too, so the stretch of a heavy atom's bond to one of its light atoms can be several times too low. The layer serves as the surface. Its atoms stay near their places in the lowest arrangement found in which all touch the slab, and none of the slab's moves by over about 1.8 Å. Each energy is taken against that layer alone. Whatever the equation names is added to the whole layer. Whether such a layer would form, or last at a process's temperature, isn't tested here. Each reactant and product is at its lowest found, in a cell of its own with the whole layer.", "the_layer_alone_in_rev-vdW-DF2": {"copies_by_their_bonds": {"Si to 6 Mo": 9}, "contacts_of_bonding_length_between_copies": {"Si–Si": 9}}, "search": "The learned potential PET-MAD began 64 scans, and refined the lowest. DFT tried 2 of its lowest paths, and a lower one may exist. Moves between sites are taken to be faster than the step.", "known_errors": ["Against 15 barriers of small molecules on Ru, Rh, Ir and NiAl, derived from measurements (three are those of functionals that match molecular beams, one of them RPBE), the mean absolute error was 0.41 eV (46% of the mean size) in rev-vdW-DF2, 0.50 (55%) in r²SCAN+rVV10, 0.35 (39%) in optB88-vdW and 0.16 (18%) in RPBE. On average rev-vdW-DF2 put the 7 from the gas 0.56 eV (77%) too low, the 5 splittings on the surface 0.29 eV (31%) too low and the 3 recombinations 0.28 eV (22%) too high. In rev-vdW-DF2, 29 differences between them of over 0.2 eV (0.87 on average) were 58% off, and 86% had the right sign. So rev-vdW-DF2 missed our pass mark (0.2 eV and 25%, with differences under 50% off and 85% right in sign). RPBE met it. Trends between faces are barely tested. No measured case had a halogen, a precursor or a large ligand, or was on Mo or a silicide.", "In all 26 whole reactions that were checked against tabulated enthalpies (of metal halides, carbonyls and RuO₄), all four methods put the way from the gaseous precursor to the film too far uphill, by a mean 1.6 to 1.9 eV a molecule (47% to 57% of the mean size). Their spread doesn't show this error, and how it's shared among the steps is unknown.", "That check is of clean faces. Among spectators only two values were checked, water's binding among O on Ru and CO's barrier to burning among O on Rh (with 0.44 of a layer, against the measured 0.5), and the mean absolute error was 0.18 eV (20% of the mean size) in rev-vdW-DF2, 0.33 (37%) in r²SCAN+rVV10, 0.18 (21%) in optB88-vdW and 0.27 (30%) in RPBE. These are too few for a pass.", "A lower arrangement may exist. A fragment that is no step's reactant has seldom had such a start.", "Of 161 random states and tops on covered faces, a search twice as long from another seed found one lower by over 0.1 eV for 29 (18%), by 1.12 eV at most, and only a higher one for 25. It found one for 1 of the 2 that had none.", "In 14 random cases with no spin in the narrower cells, VASP's r²SCAN+rVV10 gave the saddles' heights over their two ends within 0.008 eV of this program's on average (1.0% of their mean size), and 0.04 eV at worst."], "outcome": "The top is a saddle that was converged on DFT's forces, with a negative curvature along its mode. DFT relaxations from its two sides gave the structures before and after it. Those could stop at 0.05 eV/Å, so either may be a shelf and no true minimum. It's the highest point of a path of several stages, not all of which DFT followed. The reactants are still whole on both sides of this saddle, so it only changes how they're bound. A further search went on from there towards the products, and its top lies 0.55 eV lower in rev-vdW-DF2.", "top_above_the_reactants_eV": {"covered": {"rev-vdW-DF2": 0.43, "r²SCAN+rVV10": 0.44, "optB88-vdW": 0.43, "RPBE": 0.52, "range": "0.09 eV, 20% of their mean size (0.01 eV without RPBE)"}}, "top_above_the_free_molecule_eV": {"covered": {"rev-vdW-DF2": -3.58, "r²SCAN+rVV10": -4.06, "optB88-vdW": -3.67, "RPBE": -0.72, "range": "3.34 eV, 111% of their mean size (0.48 eV without RPBE)", "signs": "agree"}}, "rates": {"about": "By transition-state theory, at kT/h over the highest in free energy of the top and the two sides, with no tunnelling, diffusion or count of equivalent paths. Where two fragments meet, a constant is per site, and is to be multiplied by both coverages. The adsorbate's atoms vibrate harmonically on a rigid slab, with imaginary modes and those under 50 cm⁻¹ raised to that, which understates the entropy of what is loosely bound. They leave out the layer's own vibrations and the entropy of its arrangements. The products apart have no energy here, so no rise to them is counted.", "°C": [200, 300, 400], "forward": {"rev-vdW-DF2_zero_point_change_to_the_top_eV": -0.05, "rev-vdW-DF2_prefactor_over_the_top_at_300_°C_per_s": "1.2e+13", "log10_rate_constant_per_s": {"rev-vdW-DF2": [9.0, 9.8, 10.3], "r²SCAN+rVV10": [8.9, 9.7, 10.2], "optB88-vdW": [9.0, 9.7, 10.3], "RPBE": [8.0, 9.0, 9.6], "range": [1.0, 0.8, 0.7], "range_without_RPBE": [0.1, 0.1, 0.1]}}, "from_the_gas": {"about": "Of an ideal gas that is trapped at every collision, and then either leaves or takes this step, on 15 sites a nm².", "collisions_per_site_and_s_at_10_Pa": [4500.0, 4100.0, 3700.0], "log10_chance_per_collision": {"rev-vdW-DF2": [0.0, 0.0, 0.0], "r²SCAN+rVV10": [0.0, 0.0, 0.0], "optB88-vdW": [0.0, 0.0, 0.0], "RPBE": [-0.2, -0.9, -1.7], "range": [0.2, 0.9, 1.7], "range_without_RPBE": [0.0, 0.0, 0.0]}}}, "in_rev-vdW-DF2": {"apart": {"MoO2(acac)2*": "Mo to 3 Mo and 1 Si; O to 3 Mo (×2)"}, "along_the_path": {"before": {"eV_against_the_top_on_the_structures_mesh": -0.41, "parting_Mo1–O7_Å": 2.16, "bonded": "Mo to 3 Mo and 1 Si; O to 3 Mo (×2)"}, "top": {"eV_against_the_top_on_the_structures_mesh": 0.0, "parting_Mo1–O7_Å": 2.1, "bonded": "Mo to 3 Mo and 1 Si; O to 3 Mo (×2)"}, "after": {"eV_against_the_top_on_the_structures_mesh": -0.98, "parting_Mo1–O7_Å": 2.05, "bonded": "Mo to 3 Mo and 1 Si; O to 2 Mo; O to 3 Mo (×2)"}}, "at_the_top": {"bonds_to_the_slab_Å": {"Mo1–Si(l)": [2.51], "Mo1–Mo(s)": [2.91, 3.0, 3.21], "O30–Mo(s)": [2.06, 2.11, 2.14], "O31–Mo(s)": [2.05, 2.1, 2.12]}, "own_bonds_Å": {"C2–C6": 1.5, "Mo1–O7": 2.1, "C6–O7": 1.29, "C6–C8": 1.4, "C8–C10": 1.41, "C10–C11": 1.5, "Mo1–O15": 2.11, "C10–O15": 1.28, "C16–C20": 1.51, "C20–O21": 1.25, "C20–C22": 1.44, "C22–C24": 1.39, "C24–C25": 1.5, "Mo1–O29": 2.03, "C24–O29": 1.3, "Mo1–O30": 2.09, "Mo1–O31": 2.02}, "bader_charge_e": -1.69, "bader_charges_e": {"Mo1": 1.73, "C2": 0.01, "C6": 0.72, "O7": -1.12, "C8": -0.05, "C10": 0.77, "C11": 0.01, "O15": -1.11, "C16": -0.01, "C20": 0.89, "O21": -1.1, "C22": -0.1, "C24": 0.7, "C25": 0.01, "O29": -1.14, "O30": -1.11, "O31": -1.11}, "work_function_eV": {"the_layer_alone": 4.75, "with_it": 4.01}, "wavenumbers_cm-1": "103i 31 42 49 50 62 69 75 80 81 111 120 121 128 136 144 160 167 190 216 239 242 246 266 297 360 376 407 410 413 426 432 448 486 498 525 529 553 566 607 627 633 660 773 775 910 916 926 932 981 993 997 1005 1006 1007 1010 1012 1162 1179 1218 1258 1327 1339 1341 1342 1360 1371 1401 1409 1409 1413 1415 1423 1431 1431 1481 1507 1531 1587 2919 2923 2932 2938 2990 2997 2998 3003 3021 3043 3049 3051 3098 3109", "structure_Å": "Mo1 0.00 0.00 2.03; C2 3.71 1.30 4.01; H3 4.28 1.67 3.13; H4 4.06 0.28 4.21; H5 3.93 1.95 4.86; C6 2.25 1.28 3.67; O7 1.89 0.33 2.87; C8 1.41 2.26 4.21; H9 1.87 3.03 4.83; C10 0.01 2.30 4.07; C11 -0.79 3.40 4.70; H12 -0.18 4.03 5.37; H13 -1.64 2.98 5.25; H14 -1.21 4.03 3.90; O15 -0.68 1.43 3.43; C16 -4.30 -2.25 3.66; H17 -4.97 -1.71 2.97; H18 -4.55 -1.95 4.69; H19 -4.48 -3.33 3.56; C20 -2.86 -1.88 3.37; O21 -2.60 -0.74 2.95; C22 -1.84 -2.85 3.66; H23 -2.15 -3.85 3.98; C24 -0.50 -2.51 3.83; C25 0.50 -3.49 4.37; H26 1.24 -3.71 3.58; H27 0.03 -4.43 4.69; H28 1.05 -3.04 5.21; O29 -0.03 -1.34 3.56; O30 0.65 1.72 1.03; O31 -1.68 0.48 1.01; Mo(s) 1.14 0.48 -0.60; Mo(s) -1.28 -0.89 -0.53; Mo(s) -1.08 2.27 0.05; Si(l) 1.10 -1.87 0.78; Mo(s) 1.39 3.47 0.05; Mo(s) -3.47 0.85 0.07"}}, "notes": ["On the clean face's lowest proposed path DFT found no saddle, as it only falls towards the products, so there is no top to compare.", "MoO2(acac)2* is bound differently on the clean face (Mo to 6 Mo; O to 2 Mo (×3); C to 1 Mo; C to 3 Mo; H to 1 Mo; C to 2 Mo; O to 3 Mo), so the two faces' values are of unlike states."], "doubts": ["Some of these results are doubtful; see the notes after them."], "notes_on_the_results": {"doubts": ["In rev-vdW-DF2 1 of 5 starts of MoO2(acac)2* on the clean face didn't stay as they were. The lowest of those became MoO(acac)2* + O*, 1.25 eV above the given state, which may be short-lived."]}, "run_times": ["a search for a fragment's layers with the learned potential PET-MAD (139 atoms): 3,934 s on 16 vCPUs (Intel Xeon).", "anneals by molecular dynamics, and relaxations with a learned potential, and not DFT (108 atoms): 83 s on one shared H100.", "relaxations with a learned potential, and not DFT (108 atoms): 2 s on one shared H100.", "rev-vdW-DF2 relaxation of a slab in our DFT code, 2 runs (108 atoms): 119 to 342 s each on 16 vCPUs (AMD EPYC, Intel Xeon).", "rev-vdW-DF2 single point on a slab in our DFT code, with a search for lower electronic states, 4 runs (108 to 139 atoms): 209 to 2,412 s each on 16 vCPUs (Intel Xeon).", "a search for a fragment's poses with the learned potential PET-MAD (139 atoms): 3,669 s on 16 vCPUs (Intel Xeon).", "a search for a step's saddles with the learned potential PET-MAD, 2 runs (139 atoms): 5,729 to 8,027 s each on 16 vCPUs (Intel Xeon).", "rev-vdW-DF2 search for a saddle and its ends in our DFT code, with the learned potential PET-MAD choosing the steps, 2 runs (139 atoms): 6,630 to 25,885 s each on 16 vCPUs (Intel Xeon).", "r²SCAN+rVV10 single point on a slab in our DFT code, with a search for lower electronic states, 2 runs (108 to 139 atoms): 436 to 500 s each on 16 vCPUs (Intel Xeon).", "optB88-vdW single point on a slab in our DFT code, with a search for lower electronic states, 2 runs (108 to 139 atoms): 100 to 118 s each on 16 vCPUs (Intel Xeon).", "RPBE single point on a slab in our DFT code, with a search for lower electronic states, 2 runs (108 to 139 atoms): 72 to 104 s each on 16 vCPUs (Intel Xeon).", "rev-vdW-DF2 force constants of an adsorbate by finite differences in our DFT code, 6 runs (139 atoms): 2,130 to 5,682 s each on 16 vCPUs (Intel Xeon)."]}